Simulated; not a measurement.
{"step": "CH3N(CH2)CH3* → CH3N(CH2)CH2* + H*", "face": "Al₃Sc(111)", "about": "Part of a network of reactions for the thermal atomic layer deposition of Al3Sc on itself. The slab was cut from the crystal at rev-vdW-DF2's lattice (a = 4.094 Å), and is 7.3 Å thick, with its lowest 50% of atoms held and Al and Sc outermost. In rev-vdW-DF2 it had the lowest surface energy of 9 endings of 5 low-index faces that aren't polar, each in its smallest cell, at chemical potentials midway between those of the film's equilibria with its two neighbouring solids. In rev-vdW-DF2's tests of this slab with Cl, CO and an adatom, a finer k-mesh than the energies' moved an energy of adsorption by up to 0.03 eV (2.3%), a wider cell (where the site was the same) by 0.04 eV (2.8%), and more held layers by 0.11 eV (7.6%), where the percentages are of those energies' mean size.", "method": "Plane-wave PAW DFT in our DFT code. rev-vdW-DF2 made the structures and vibrations, from starts that learned potentials proposed, and r²SCAN+rVV10, optB88-vdW and RPBE are single points on those structures. optB88-vdW is close kin to rev-vdW-DF2, so their agreement shows little, and RPBE has no dispersion, so it binds large fragments too weakly. A star marks what is adsorbed. Each fragment is alone in its cell on a clean face, where a film that grows is crowded and rough. Energies are electronic, with no zero-point energy unless they say so. The slab is Al48Sc16, with its lowest 32 atoms held, in a cell of 1.16 nm² by 25 Å, with a dipole correction. Its k-mesh is 2×2 shifted for structures and 3×3 shifted for energies, which are extrapolated from a Gaussian smearing of 0.2 eV. Each energy had a search for lower electronic states. rev-vdW-DF2's also tested for a magnet, and the other methods have spin only where it found one. Wavenumbers are with the slab held still, so by the reduced mass the stretch of a bond to one of its atoms is too low, by up to about half where that atom is much the lighter. Reactants and products are each at their lowest found, and apart, from runs that aren't among those timed here. Atoms count as bonded within 1.22 times the sum of their covalent radii plus 0.1 Å, and hollows of different stacking aren't told apart.", "search": "The learned potential PET-MAD began 18 scans and 40 guesses with the bonds half made, and refined the lowest, which it also tried at 24 other places. Another learned potential climbed from 32 copies of the lowest tops. DFT tried 3 of the lowest paths, and a lower one may exist. Moves between sites and conformers are taken to be faster than the step. One calculator jumped between all these structures, which is the likely cause of any warning on its trajectory's energy.", "known_errors": ["Against 15 barriers of small molecules on Ru, Rh, Ir and NiAl, derived from measurements (three are those of functionals that match molecular beams, one of them RPBE), the mean absolute error was 0.41 eV (46% of the mean size) in rev-vdW-DF2, 0.50 (55%) in r²SCAN+rVV10, 0.35 (39%) in optB88-vdW and 0.16 (18%) in RPBE. On average rev-vdW-DF2 put the 7 from the gas 0.56 eV (77%) too low, the 5 splittings on the surface 0.29 eV (31%) too low and the 3 recombinations 0.28 eV (22%) too high. In rev-vdW-DF2, 29 differences between them of over 0.2 eV (0.87 on average) were 58% off, and 86% had the right sign. So rev-vdW-DF2 missed our pass mark (0.2 eV and 25%, with differences under 50% off and 85% right in sign). RPBE met it. Trends between faces are barely tested. No measured case had a halogen, a precursor or a large ligand, or was on Mo or a silicide.", "A random 162 steps were searched again on PET-MAD alone, about three times as hard and from another seed. In rev-vdW-DF2 its top was over 0.1 eV lower (about 14% of a typical barrier) in 24, and that much higher in 11. Only 10 of the lower ones were converged saddles that lead to the products, and those were at most 0.5 eV lower.", "As a test of the program alone, VASP made r²SCAN+rVV10 single points on the same structures for 1099 steps of smaller fragments without spin. Its barriers differed from our DFT code's by a mean 0.004 eV (0.6% of their mean size), and by at most 0.03."], "outcome": "The top is a saddle that was converged on DFT's forces, with a negative curvature along its mode. DFT relaxations from its two sides gave the structures before and after it. Those could stop at 0.05 eV/Å, so either may be a shelf and no true minimum.", "top_above_the_reactants_eV": {"rev-vdW-DF2": 1.24, "r²SCAN+rVV10": 1.36, "optB88-vdW": 1.29, "RPBE": 1.41, "range": "0.17 eV, 13% of their mean size (0.12 eV without RPBE)"}, "reaction_energy_eV": {"rev-vdW-DF2": -0.12, "r²SCAN+rVV10": -0.16, "optB88-vdW": -0.11, "RPBE": 0.07, "range": "0.23 eV, 200% of their mean size (0.05 eV without RPBE)", "signs": "differ, but only by RPBE's"}, "rates": {"about": "By transition-state theory, at kT/h over the highest in free energy of the top and the two sides, with no tunnelling, diffusion or count of equivalent paths. Where two fragments meet, a constant is per site, and is to be multiplied by both coverages. The adsorbate's atoms vibrate harmonically on a rigid slab, with imaginary modes and those under 50 cm⁻¹ raised to that, which understates the entropy of what is loosely bound.", "°C": [200, 300, 400], "forward": {"rev-vdW-DF2_zero_point_change_to_the_top_eV": -0.2, "rev-vdW-DF2_prefactor_over_the_top_at_300_°C_per_s": "4.5e+12", "log10_rate_constant_per_s": {"rev-vdW-DF2": [1.5, 3.5, 4.9], "r²SCAN+rVV10": [0.3, 2.5, 4.1], "optB88-vdW": [1.0, 3.1, 4.6], "RPBE": [-0.3, 2.0, 3.7], "range": [1.8, 1.5, 1.2], "range_without_RPBE": [1.2, 1.0, 0.8]}}, "backward": {"rev-vdW-DF2_zero_point_change_to_the_top_eV": -0.04, "rev-vdW-DF2_prefactor_over_the_top_at_300_°C_per_s": "1.9e+13", "log10_rate_constant_per_s": {"rev-vdW-DF2": [-0.8, 1.7, 3.5], "r²SCAN+rVV10": [-2.6, 0.2, 2.2], "optB88-vdW": [-1.2, 1.4, 3.2], "RPBE": [-0.7, 1.8, 3.6], "range": [1.9, 1.6, 1.4], "range_without_RPBE": [1.8, 1.5, 1.3]}}}, "in_rev-vdW-DF2": {"apart": {"CH3N(CH2)CH3*": "C to 1 Al and 1 Sc; N to 1 Sc", "CH3N(CH2)CH2*": "C to 1 Al and 1 Sc (×2); N to 1 Sc", "H*": "H to 2 Al and 1 Sc"}, "along_the_path": {"before": {"eV_against_the_top_on_the_structures_mesh": -1.26, "parting_C9–H12_Å": 1.1, "bonded": "C to 1 Al and 1 Sc; N to 1 Sc"}, "top": {"eV_against_the_top_on_the_structures_mesh": 0.0, "parting_C9–H12_Å": 1.76, "bonded": "C to 1 Al and 1 Sc; N to 1 Sc; C to 1 Sc; H to 2 Al and 1 Sc"}, "after": {"eV_against_the_top_on_the_structures_mesh": -0.27, "parting_C9–H12_Å": 2.46, "bonded": "C to 1 Al and 1 Sc; N to 1 Sc; C to 1 Sc; H to 2 Al and 1 Sc"}}, "at_the_top": {"bonds_to_the_slab_Å": {"C1–Al(s)": [2.17], "C1–Sc(s)": [2.66], "N4–Sc(s)": [2.24], "C9–Sc(s)": [2.45], "H12–Al(s)": [1.95, 2.01], "H12–Sc(s)": [1.96]}, "own_bonds_Å": {"C1–N4": 1.47, "N4–C5": 1.47, "N4–C9": 1.41}, "bader_charge_e": -1.45, "bader_charges_e": {"C1": -0.3, "N4": -1.1, "C5": 0.32, "C9": 0.17}, "work_function_eV": {"clean": 4.43, "with_it": 3.76}, "d_band_centre_of_the_bonded_atoms_when_clean_eV": 1.95, "largest_move_of_a_slab_atom_Å": 0.28, "wavenumbers_cm-1": "854i 84 98 133 183 252 269 322 422 454 464 498 634 740 794 931 1021 1044 1078 1105 1114 1231 1287 1317 1387 1395 1426 1434 1439 2887 2900 2956 2985 2993 3020 3079", "structure_Å": "C1 0.00 0.00 1.97; H2 -0.45 0.93 2.35; H3 0.96 -0.18 2.49; N4 -0.94 -1.10 2.23; C5 -2.07 -0.81 3.13; H6 -2.59 0.09 2.78; H7 -2.77 -1.66 3.10; H8 -1.70 -0.66 4.16; C9 -0.31 -2.36 2.35; H10 -0.99 -3.16 2.66; H11 0.66 -2.36 2.86; H12 0.68 -2.56 0.91; Sc(s) -0.84 -1.66 0.06; Al(s) 0.54 0.87 0.06; Al(s) 2.10 -1.75 -0.16; Al(s) 0.57 -4.28 -0.13"}}, "run_times": ["a search for a fragment's poses with the learned potential PET-MAD (76 atoms): 476 s on 16 vCPUs (AMD EPYC).", "a search for a step's saddles with the learned potential PET-MAD (76 atoms): 485 s on 16 vCPUs (AMD EPYC).", "rev-vdW-DF2 search for a saddle and its ends in our DFT code, with the learned potential PET-MAD choosing the steps, 2 runs (76 atoms): 385 to 436 s each on 16 vCPUs (AMD EPYC).", "rev-vdW-DF2 relaxation of a slab in our DFT code (64 atoms): 17 s on 16 vCPUs (AMD EPYC).", "rev-vdW-DF2 single point on a slab in our DFT code, with a search for lower electronic states, 3 runs (64 to 76 atoms): 14 to 206 s each on 16 vCPUs (AMD EPYC).", "r²SCAN+rVV10 single point on a slab in our DFT code, with a search for lower electronic states, 2 runs (64 to 76 atoms): 59 to 118 s each on 16 vCPUs (AMD EPYC).", "optB88-vdW single point on a slab in our DFT code, with a search for lower electronic states, 2 runs (64 to 76 atoms): 23 to 63 s each on 16 vCPUs (AMD EPYC).", "RPBE single point on a slab in our DFT code, with a search for lower electronic states, 2 runs (64 to 76 atoms): 12 to 44 s each on 16 vCPUs (AMD EPYC).", "searches for saddles and their ends with a learned potential, and not DFT (76 atoms): 25 s on one shared H100.", "rev-vdW-DF2 force constants of an adsorbate by finite differences in our DFT code, 2 runs (76 atoms): 288 to 438 s each on 16 vCPUs (AMD EPYC)."]}